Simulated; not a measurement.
{"formula": "CaFe4Sb12", "space_group": "Im-3", "property": "relaxed structure and ground state", "method": {"name": "PBE", "program": "dft", "in_general": "The crystal is relaxed with density functional theory in a plane-wave PAW code, using PBE, a GGA functional, with spin. DFT starts from a learned potential's guess (PET-MAD or PET-OMat) where that lies near the starting structure, and from the starting structure too where the guess goes far. A few collinear magnetic orders are tried wherever a moment survives, and the relaxation keeps the starting symmetry unless such an order lowers it. All this is at 0 K, for perfectly ordered crystals, without zero-point energy, spin–orbit coupling, a Hubbard U or long-range dispersion forces."}, "values": {"volume_Å3_per_atom": 22.91, "density_g_per_cm3": 7.35, "formation_energy_eV_per_atom": -0.146, "band_gap_eV": 0.0, "magnetic_order": "ferromagnetic", "net_spin_moment_μB_per_formula_unit": 1.99, "largest_atomic_spin_moment_μB": 0.61}, "structure": {"cell": {"a": 9.2}, "sites": [["Ca", "2a", 0, 0, 0], ["Fe", "8c", 0.25, 0.25, 0.25], ["Sb", "24g", 0, 0.1616, 0.3342]], "relaxed_in": "PBE", "starting_structure": "a calculated one from the Materials Project", "before_relaxation": {"space_group": "Im-3", "cell": {"a": 9.159}, "sites": [["Ca", "2a", 0, 0, 0], ["Fe", "8c", 0.25, 0.25, 0.25], ["Sb", "24g", 0, 0.1606, 0.3349]]}}, "notes_on_the_results": {"notes": ["Relaxed CaFe₄Sb₁₂: space group Im-3, 17 atoms in the primitive cell, 22.91 Å³ per atom, 7.35 g/cm³", "Neighbours: Ca has 12 Sb at 3.42 Å [distorted icosahedron]. Fe has 6 Sb at 2.56 Å [octahedron, angles 85 to 95°]. Sb has 2 Fe at 2.56 Å (128° apart), 2 Sb at 2.97 and 3.05 Å and 1 Ca at 3.42 Å. The shortest Ca–Fe distance is 3.98 Å.", "Formation energy: −0.146 eV per atom, from fcc Ca (space group Fm-3m), ferromagnetic bcc Fe (space group Im-3m) and rhombohedral Sb (space group R-3m).", "Magnetism: ferromagnetic, with a net moment of 1.99 μB per formula unit (μ₀M = 0.060 T). The moments within atomic spheres, whose radii are about 0.4 of each atom's shortest bond and so grow with it, are Ca −0.04, Fe 0.61 μB.", "This is the lowest state found from ten collinear starts. On the structure relaxed from parallel spins, rougher runs with fewer k-points give the states these energies in meV per Fe, by the share of Fe–Fe pairs that are opposed: parallel, 0; 1/3 at 4.60 Å and 2/3 at 6.51 Å, +9.3; all at 4.60 Å and none at 6.51 Å (0.7 μB on Fe), +15.8; 1/3 at 4.60 Å and half at 6.51 Å, +17.0. With each relaxed and with the full k-points, the best other state lies 8.7 meV per Fe higher. The list leaves out further states, from +18.9 up.", "Band gap (PBE): none, so it is a metal. The density of states at the Fermi level, averaged over about 0.1 eV, is 0.78 per eV per atom. Its spin polarisation is 99%, in favour of the minority spin. It isn't a half-metal: the majority spin has a gap of 0.27 eV, but the Fermi level lies 0.16 eV below it."]}, "run_times": {"this_calculation": ["PBE single point, 7 runs (17 atoms): from 8 s (3×3×3 k-mesh, spin-polarised) to 61 s (5×5×5 k-mesh, light settings) on 4 vCPUs, summing to 2.3 min.", "PBE single point, 10 runs (spin-polarised): from 11 s (34 atoms, 54 k-points, light settings) to 92 s (34 atoms, 64 k-points, light settings) on 16 vCPUs, summing to 5.2 min.", "PBE relaxation, 4 runs (spin-polarised): from 10 s (17 atoms, 5×5×5 k-mesh, 5 steps) to 54 s (34 atoms, 54 k-points, 7 steps) on 16 vCPUs, summing to 2.1 min.", "PBE single point with band energies, 3 runs (17 atoms, 256 k-points, spin-polarised): from 26 s (bands at 15 k-points) to 30 s (bands at 43 k-points) on 16 vCPUs, summing to 85 s.", "Together these used 2.5 vCPU-hours."]}}